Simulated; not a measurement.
{"series": "Loss of X from TaCl2X3 as a radical, in the gas", "what_changes": "the ligand X", "about": "These values are gathered from the members' own records, and the series may have further members that aren't given here. A pair of members is compared in the methods that have both. The methods disagree on it if two put it in opposite orders, each by more than any stated margin, and it's otherwise too close to tell if one is within that margin. Signs are counted likewise. A percentage is null where the mean size is within the margin. Agreement between methods doesn't show that they're right.", "quantities": [{"quantity": "the reaction's enthalpy at 298 K, in kJ/mol", "methods_and_checks": ["Single points, in Gaussian bases, on PBE0-D3(BJ) structures, with shared vibrational and spin–orbit terms. CCSD(T) is in a triple-zeta basis, with MP2's correction to quadruple zeta. A member may never have been made. The check that follows covers only the members that are marked as within it. On 30 measured transition metals' bond enthalpies (nearly all to F, Cl or methyl, and none of them to Zr or Hf), ωB97M-V is off by a mean of 18 kJ/mol (4.8%), and passes the marks that were set beforehand."], "members": [{"member": "TaF3Cl2 (X = F)", "note": "It's within the check.", "ωB97M-V": 544.2, "PBE0-D3(BJ)": 538.1, "r²SCAN-D4": 561.5, "ωB97M(2)": 551.1, "CCSD(T)": 556.1}, {"member": "TaCl2(NH2)3 (X = NH2, amido)", "ωB97M-V": 349.7, "PBE0-D3(BJ)": 343.3, "r²SCAN-D4": 346.2, "ωB97M(2)": 360.1, "CCSD(T)": 354.7}, {"member": "TaCl2(NMe2)3 (X = NMe2, dimethylamido)", "ωB97M-V": 277.6, "PBE0-D3(BJ)": 269.1, "r²SCAN-D4": 268.4, "ωB97M(2)": 297.8, "CCSD(T)": 297.1}, {"member": "TaCl2(OH)3 (X = OH, hydroxo)", "ωB97M-V": 446.5, "PBE0-D3(BJ)": 440.5, "r²SCAN-D4": 452.7, "ωB97M(2)": 457.8, "CCSD(T)": 458.6}, {"member": "TaCl2(OiPr)3 (X = OiPr, isopropoxo)", "ωB97M-V": 423.2, "PBE0-D3(BJ)": 414.2, "r²SCAN-D4": 416.5, "ωB97M(2)": 440.6, "CCSD(T)": 447.2}], "agreement": {"margin": 4.0, "all methods": {"on_each_member's_sign": {"agree": 5, "disagree": 0}, "on_each_pair's_order": {"agree": 10, "disagree": 0}}, "PBE0-D3(BJ) against ωB97M-V": {"on_each_member's_sign": {"agree": 5, "disagree": 0}, "on_each_pair's_order": {"agree": 10, "disagree": 0}, "mean_difference": -7.2, "mean_absolute_difference_as_percent_of_the_mean_size": 1.8, "mean_absolute_difference_in_changes_between_members_as_percent_of_their_mean_size": 1.3}, "r²SCAN-D4 against ωB97M-V": {"on_each_member's_sign": {"agree": 5, "disagree": 0}, "on_each_pair's_order": {"agree": 10, "disagree": 0}, "mean_difference": 0.82, "mean_absolute_difference_as_percent_of_the_mean_size": 2.1, "mean_absolute_difference_in_changes_between_members_as_percent_of_their_mean_size": 10.5}, "ωB97M(2) against ωB97M-V": {"on_each_member's_sign": {"agree": 5, "disagree": 0}, "on_each_pair's_order": {"agree": 10, "disagree": 0}, "mean_difference": 13.2, "mean_absolute_difference_as_percent_of_the_mean_size": 3.2, "mean_absolute_difference_in_changes_between_members_as_percent_of_their_mean_size": 5.3}, "CCSD(T) against ωB97M-V": {"on_each_member's_sign": {"agree": 5, "disagree": 0}, "on_each_pair's_order": {"agree": 10, "disagree": 0}, "mean_difference": 14.5, "mean_absolute_difference_as_percent_of_the_mean_size": 3.6, "mean_absolute_difference_in_changes_between_members_as_percent_of_their_mean_size": 7.2}}}, {"quantity": "the length of the bond that breaks, in Å", "methods_and_checks": ["Relaxed in PBE0-D3(BJ), in the DFT code. On 33 measured gas-phase bond lengths, PBE0-D3(BJ) is off by a mean of 0.009 Å (0.5%), and passes the marks that were set beforehand."], "members": [{"member": "TaF3Cl2 (X = F)", "PBE0-D3(BJ)": 1.872}, {"member": "TaCl2(NH2)3 (X = NH2, amido)", "PBE0-D3(BJ)": 1.98}, {"member": "TaCl2(NMe2)3 (X = NMe2, dimethylamido)", "PBE0-D3(BJ)": 2.005}, {"member": "TaCl2(OH)3 (X = OH, hydroxo)", "PBE0-D3(BJ)": 1.897}, {"member": "TaCl2(OiPr)3 (X = OiPr, isopropoxo)", "PBE0-D3(BJ)": 1.849}]}]}